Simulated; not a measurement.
{"property": "core-level binding energies and their shifts (XPS)", "surface": "hydroxylated monoclinic ZrO₂(-111), with 4.5 bridging OH per nm²", "species": "What this step leaves on the surface.", "step": "Later ligand exchange, on hydroxylated monoclinic ZrO₂(-111), with 4.5 bridging OH per nm²: first Hf(NMe₂)₄ binds at O–H and loses NMe₂ as HNMe₂; and in this step the grafted group loses NMe₂ as HNMe₂ to another O–H", "equation": "O–H* + O–Hf(NMe₂)₃* → (O)₂Hf(NMe₂)₂* + HNMe₂", "notation": "A star marks what is bound to the surface. The atoms before a grafted atom count the surface's hydrogens that its ligands have taken, and it may be bonded to more. NMe₂ is dimethylamido.", "molecules": ["Hf(NMe₂)₄, tetrakis(dimethylamido)hafnium (TDMAH)", "HNMe₂, dimethylamine"], "structure_from": "r²SCAN+rVV10 in our DFT code relaxed it, after a search with a learned potential. Nothing here shows that the step occurs, and the product may have lower forms.", "series": ["Core levels after a step on several surfaces: first Hf(NMe₂)₄ binds at X–H and loses NMe₂ as HNMe₂; and in this step the grafted group loses NMe₂ as HNMe₂ to another X–H, changing the surface", "Core levels after a step on hydroxylated monoclinic ZrO₂(-111), with 4.5 bridging OH per nm²: first M(NMe₂)₄ binds at O–H and loses NMe₂ as HNMe₂; and in this step the grafted group loses NMe₂ as HNMe₂ to another O–H, changing the central atom M", "Core levels after a step on hydroxylated monoclinic ZrO₂(-111), with 4.5 bridging OH per nm²: first HfL₄ binds at O–H and loses L as HL; and in this step the grafted group loses L as HL to another O–H, changing the ligand L", "Core levels after a step on hydroxylated monoclinic ZrO₂(-111), with 4.5 bridging OH per nm²: first a precursor of Hf binds at O–H and loses NMe₂ as HNMe₂; and in this step the grafted group loses NMe₂ as HNMe₂ to another O–H, changing the rest of the precursor", "Core levels after a step on hydroxylated monoclinic ZrO₂(-111), with 4.5 bridging OH per nm²: Hf(NMe₂)₄ loses one NMe₂ after another, the first as it arrives from the gas, changing the number of ligands already lost"], "slab": "The slab was cut from the bulk crystal, with 3 trilayers, of which the lowest is held. Water was split on it, at places that were sought with the learned potential PET-MAD and ranked in r²SCAN+rVV10. Its back has the same ending, which is held too. Here its cell has 78 O, 36 Zr, 22 H, Hf, 4 C and 2 N in all, on 1.33 nm², which makes 0.75 of the added species per nm². Every OH bridges two Zr, whereas half of those on the like face of HfO₂ are terminal, so the two differ in their sites as well as their cation.", "definition": "A binding energy is the energy that takes one electron out of that atom's core shell, with the other electrons relaxed and the nuclei held, as in the main line of an X-ray photoelectron spectrum (XPS). It counts from the clean face's vacuum level, with the substrate's own lines held where they are on the clean face, as spectra are aligned in practice. A measured spectrum counts from the sample's Fermi level, and so lies several eV lower, so it's the distances between the lines here, the substrate's included, that compare with one. A shift is this line less the other, so that a positive one is a higher binding energy. Its initial-state part is the change in the depth of the shell's Kohn–Sham level without a hole, and its final-state part is the rest, which is negative where the hole is better screened. Satellites, multiplets and vibrations are left out.", "method": "Plane-wave PAW DFT in VASP 6.6.1, in r²SCAN, HSE06 and PBEsol, all on that one structure, with a cutoff of 450 eV, real-space projectors, Gaussian smearing of 0.05 eV, the Γ point, and the Coulomb kernel cut off across the vacuum. The PAW files are O, Zr_sv, H, Hf_sv_GW, C and N_GW. Each energy is the difference of two self-consistent total energies, with and without the hole (ΔSCF). The hole is spherical and has no spin, and the rest of the core is frozen. The runs have no spin. The electron leaves the slab. Our own classical correction turns the thin slab, with a hole in every cell, into a thick solid with one hole. It treats the hole as a charge in a layered dielectric (after Komsa and Pasquarello, Phys. Rev. Lett. 110, 095505, 2013), whose permittivity is the slab's own answer to a field in r²SCAN. With a hole the bands' fillings are held, with few or no empty bands, so VASP's warnings of too few bands and of their order are expected. The energy is minimised until a step gains under 3 meV, or for at most 16 steps (twice, if those still gain over 30), in PBEsol from the ground state's orbitals, and then in each other functional from the last one's. That aims at the state which grows out of the ground state, though where the hole pulls an empty level down, electrons can drift into it. Charges are Bader's, from critic2, and count the hole's own. They're only a rough guide to a shift, since a hole makes its atom's basin swell, and the border between two atoms of one element moves easily. So a species' gain of Bader electrons overstates what the hole draws from the slab, most of all where its atom is bonded to the surface. A bond here is a distance within about 0.4 Å of the sum of two covalent radii.", "scale": "The calculation gives only differences, so each functional is made to match one measured line of each element, which no shift depends on: Hf 4f7/2 at 14.2 eV from the Fermi level in hafnium (as given by the X-Ray Data Booklet), with HSE06 made to match r²SCAN on HfCl4 gas instead; N 1s at 405.52 eV in NH3 gas (as given by Jana and Herbert, 2023); C 1s at 290.84 eV in CH4 gas (as given by Wang and Chong, 2025); O 1s at 539.9 eV in H2O gas (as given by Ozaki et al., 2016); Zr 3d5/2 at 178.8 eV from the Fermi level in zirconium (as given by the X-Ray Data Booklet), with HSE06 made to match r²SCAN on ZrCl4 gas instead. ", "known_errors": "Our lab check was on OH, water and small molecules on oxides, half of them on TiO₂. r²SCAN missed 14 measured shifts between two lines of one element in one sample by 0.30 eV on average, or 11% of their mean size (HSE06 by 0.31 eV and PBEsol by 0.29 eV), and by 1.1 at most, and had the right sign in 14 of the 14 of 0.2 eV or more. It missed 4 distances between lines of unlike elements by 0.34 eV on average, or 0.16% (HSE06 by 0.26 eV and PBEsol by 0.53 eV), and by 0.5 at most. That met our own marks. It had no case like this one, with such a species on this sort of substrate, so these values' errors may be larger. A transition metal's own line in a compound is less sure: r²SCAN missed 6 measured shifts of Ti, Cr, Fe and Co between gases by 0.45 eV on average, or 18% (HSE06 by 0.30 eV). The scale of Hf and Zr is set in a metallic crystal, and carries over to other materials less well. On such scales r²SCAN's binding energies of gases were off from measurements by -0.1 to +0.1 eV for Sn, -1.2 to -0.3 eV for Ti, -1.1 to -0.3 eV for Cr, +0.3 to +0.4 eV for Fe and +0.2 to +0.9 eV for Co (at most 0.3%), and no other element was tested. A distance between such a line and another element's has that error too, and shifts between like compounds should be surer. On the molecules by which we chose the PAW files, r²SCAN's shifts differed on average from those of all-electron PySCF, whose whole core relaxes, by 0.04 eV for Hf (2%; 3 molecules; 0.25 eV in the final-state part alone), 0.04 eV for N (1%; 8 molecules; 0.02 eV in the final-state part alone), 0.05 eV for C (1%; 10 molecules; 0.03 eV in the final-state part alone), 0.03 eV for O (2%; 8 molecules; 0.05 eV in the final-state part alone) and 0.05 eV for Zr (2%; 4 molecules; 0.05 eV in the final-state part alone). In tests on a few insulators and semiconductors, a line moved by 0.03 eV on average and 0.16 at most with the holes twice as far apart, at the same coverage (21 holes, in PBEsol); by 0.03 eV on average and 0.10 at most with a thicker slab (9 holes, in PBEsol); by 0.01 eV on average and 0.08 at most with a finer k-mesh (15 holes, in PBEsol); by 0.03 eV on average and 0.13 at most with a cutoff of 600 eV and exact projectors (9 holes, in r²SCAN). Between our thin slabs of one compound, the distance of the substrate's own lines from each other varies by up to about 0.4 eV (0.7 in SrTiO₃). No shift of a surface species from a free molecule was checked against measurements, and such a one also has the error of the face's vacuum level. The lines are for this coverage, and include the field of the species in the other cells. In three PBEsol tests outside metals, a quarter of the coverage moved a line by 0.14 to 0.37 eV, or 14 to 27% of the species' change to the vacuum level. A line also depends on its structure: bonds 0.02 Å shorter moved one molecule's Hf 4f by 0.22 eV.", "not_calculated": "The lines of 2 further sorts of atom in or beside the species.", "substrate": {"about": "Its own lines are of a hole on one atom near the clean slab's middle, which is only 5 Å under its outermost atoms, moved by their initial-state shifts to the mean of that element's atoms there.", "binding_energy_eV": {"Zr 3d5/2": {"r²SCAN": 186.1, "HSE06": 186.12, "PBEsol": 185.78}, "O 1s": {"r²SCAN": 534.66, "HSE06": 534.63, "PBEsol": 534.83}}, "standard_deviation_of_those_atoms'_levels_in_r²SCAN_eV": {"Zr": 0.05, "O": 0.22}, "electronic_permittivity_in_the_slab's_middle_in_r²SCAN": 4.9, "change_of_the_vacuum_level_from_the_clean_face's_in_r²SCAN_eV": -0.04}, "lines": [{"line": "Hf 4f7/2", "atom": "Hf1", "which_is": "Hf in C4H12HfN2, bonded to 2 N, and to 4 O of the surface", "atoms_like_it_with_itself": 1, "bond_lengths_ang": {"N": [2.04, 2.2], "surface O": [1.93, 2.03, 2.41, 2.47]}, "height_over_the_clean_face's_outermost_heavy_atom_ang": 0.7, "binding_energy_eV": {"r²SCAN": 19.94, "HSE06": 19.89, "PBEsol": 19.67}, "shifts": [{"from": "free Hf(NMe2)4's Hf bonded to 4 N", "eV": {"r²SCAN": -0.26, "HSE06": -0.29, "PBEsol": -0.25}, "initial-state_part_in_r²SCAN_eV": 0.65, "final-state_part_in_r²SCAN_eV": -0.91}], "in_r²SCAN": {"bader_charge_without_and_with_the_hole_e": [2.45, 2.52], "species'_gain_of_bader_electrons_with_the_hole": 0.51, "correction_for_the_hole's_images_already_included_eV": 2.57}}, {"line": "N 1s", "atom": "N2", "which_is": "N in C4H12HfN2, bonded to 2 C and Hf, and to Zr of the surface", "atoms_like_it_with_itself": 1, "bond_lengths_ang": {"C": [1.46, 1.47], "Hf": [2.2], "surface Zr": [2.4]}, "height_over_the_clean_face's_outermost_heavy_atom_ang": 1.1, "binding_energy_eV": {"r²SCAN": 402.59, "HSE06": 402.68, "PBEsol": 402.78}, "shifts": [{"from": "free Hf(NMe2)4's N bonded to 2 C and Hf", "eV": {"r²SCAN": -0.37, "HSE06": -0.33, "PBEsol": -0.35}, "initial-state_part_in_r²SCAN_eV": 0.74, "final-state_part_in_r²SCAN_eV": -1.11}], "in_r²SCAN": {"bader_charge_without_and_with_the_hole_e": [-1.29, -1.21], "species'_gain_of_bader_electrons_with_the_hole": 0.26, "correction_for_the_hole's_images_already_included_eV": 2.61}}, {"line": "C 1s", "atom": "C3", "which_is": "C in C4H12HfN2, bonded to 3 H and N", "atoms_like_it_with_itself": 4, "bond_lengths_ang": {"H": [1.09, 1.1, 1.1], "N": [1.45]}, "height_over_the_clean_face's_outermost_heavy_atom_ang": 2.5, "binding_energy_eV": {"r²SCAN": 290.06, "HSE06": 290.07, "PBEsol": 290.06}, "shifts": [{"from": "free Hf(NMe2)4's C bonded to 3 H and N (the mean of 8 such atoms, at 290.92 eV in r²SCAN, which lie from 290.85 to 290.98)", "eV": {"r²SCAN": -0.85, "HSE06": -0.87, "PBEsol": -0.83}, "initial-state_part_in_r²SCAN_eV": 0.06, "final-state_part_in_r²SCAN_eV": -0.91}], "in_r²SCAN": {"bader_charge_without_and_with_the_hole_e": [0.37, -0.74], "species'_gain_of_bader_electrons_with_the_hole": 0.16, "range_of_the_like_atoms'_initial-state_shifts_from_this_one_eV": [-0.08, 0.29], "correction_for_the_hole's_images_already_included_eV": 2.83}}, {"line": "N 1s", "atom": "N4", "which_is": "N in C4H12HfN2, bonded to 2 C and Hf", "atoms_like_it_with_itself": 1, "bond_lengths_ang": {"C": [1.45, 1.46], "Hf": [2.04]}, "hydrogen_bonds": ["accepted from O, 2.12 Å from the H"], "height_over_the_clean_face's_outermost_heavy_atom_ang": 2.1, "binding_energy_eV": {"r²SCAN": 402.34, "HSE06": 402.37, "PBEsol": 402.56}, "shifts": [{"from": "free Hf(NMe2)4's N bonded to 2 C and Hf", "eV": {"r²SCAN": -0.61, "HSE06": -0.63, "PBEsol": -0.57}, "initial-state_part_in_r²SCAN_eV": 0.41, "final-state_part_in_r²SCAN_eV": -1.02}], "in_r²SCAN": {"bader_charge_without_and_with_the_hole_e": [-1.32, -1.2], "species'_gain_of_bader_electrons_with_the_hole": 0.23, "correction_for_the_hole's_images_already_included_eV": 2.75}}, {"line": "O 1s", "atom": "O5", "which_is": "surface O bonded to 3 Zr, and to Hf of the species", "atoms_like_it_with_itself": 2, "bond_lengths_ang": {"Zr": [2.13, 2.21, 2.34], "species Hf": [2.47]}, "height_over_the_clean_face's_outermost_heavy_atom_ang": -1.1, "binding_energy_eV": {"r²SCAN": 534.25, "HSE06": 534.26, "PBEsol": 534.45}, "shifts": [{"from": "the substrate's own line", "eV": {"r²SCAN": -0.41, "HSE06": -0.37, "PBEsol": -0.38}, "initial-state_part_in_r²SCAN_eV": -0.3, "final-state_part_in_r²SCAN_eV": -0.11}], "in_r²SCAN": {"bader_charge_without_and_with_the_hole_e": [-1.36, -0.84], "range_of_the_like_atoms'_initial-state_shifts_from_this_one_eV": [0.0, 0.19], "correction_for_the_hole's_images_already_included_eV": 2.37}}, {"line": "Zr 3d5/2", "atom": "Zr6", "which_is": "surface Zr bonded to 6 O, and to N of the species", "atoms_like_it_with_itself": 1, "bond_lengths_ang": {"O": [2.1, 2.1, 2.16, 2.18, 2.21, 2.21], "species N": [2.4]}, "height_over_the_clean_face's_outermost_heavy_atom_ang": -1.3, "binding_energy_eV": {"r²SCAN": 185.98, "HSE06": 186.0, "PBEsol": 185.67}, "shifts": [{"from": "the substrate's own line", "eV": {"r²SCAN": -0.12, "HSE06": -0.12, "PBEsol": -0.11}, "initial-state_part_in_r²SCAN_eV": -0.1, "final-state_part_in_r²SCAN_eV": -0.02}], "in_r²SCAN": {"bader_charge_without_and_with_the_hole_e": [2.62, 2.64], "correction_for_the_hole's_images_already_included_eV": 2.37}}, {"line": "O 1s", "atom": "O7", "which_is": "surface O bonded to 2 Zr, and to Hf of the species", "atoms_like_it_with_itself": 1, "bond_lengths_ang": {"Zr": [2.05, 2.18], "species Hf": [2.03]}, "height_over_the_clean_face's_outermost_heavy_atom_ang": -0.4, "binding_energy_eV": {"r²SCAN": 534.23, "HSE06": 534.22, "PBEsol": 534.43}, "shifts": [{"from": "the substrate's own line", "eV": {"r²SCAN": -0.43, "HSE06": -0.41, "PBEsol": -0.4}, "initial-state_part_in_r²SCAN_eV": -0.52, "final-state_part_in_r²SCAN_eV": 0.09}], "in_r²SCAN": {"bader_charge_without_and_with_the_hole_e": [-1.28, -0.79], "correction_for_the_hole's_images_already_included_eV": 2.41}}, {"line": "O 1s", "atom": "O8", "which_is": "surface O bonded to Zr, and to Hf of the species", "atoms_like_it_with_itself": 1, "bond_lengths_ang": {"Zr": [2.02], "species Hf": [1.93]}, "height_over_the_clean_face's_outermost_heavy_atom_ang": 0.6, "binding_energy_eV": {"r²SCAN": 533.57, "HSE06": 533.52, "PBEsol": 533.78}, "shifts": [{"from": "the substrate's own line", "eV": {"r²SCAN": -1.09, "HSE06": -1.11, "PBEsol": -1.05}, "initial-state_part_in_r²SCAN_eV": -1.15, "final-state_part_in_r²SCAN_eV": 0.06}], "in_r²SCAN": {"bader_charge_without_and_with_the_hole_e": [-1.23, -0.74], "correction_for_the_hole's_images_already_included_eV": 2.5}}], "agreement_of_the_functionals": {"shifts_whose_sign_they_agree_on": 8, "shifts_whose_sign_they_disagree_on": 0, "their_mean_span": "0.04 eV, or 8% of the shifts' mean size"}, "clean_face's_top_atoms'_binding_energies_in_r²SCAN_eV": ["O bonded to H and 2 Zr, 0.0 Å deep: 535.68", "O bonded to H and 2 Zr, 0.3 Å deep: 536.22", "Zr bonded to 7 O, 1.2 Å deep: 186.55", "O bonded to 3 Zr, 1.2 Å deep: 534.07", "Zr bonded to 6 O, 1.7 Å deep: 185.88", "O bonded to 4 Zr, 2.6 Å deep: 534.58", "Zr bonded to 7 O, 2.0 Å deep: 186.24", "O bonded to 3 Zr, 1.8 Å deep: 534.34", "O bonded to 3 Zr, 2.8 Å deep: 534.17"], "structure": {"about": "In Å, with z along the outward normal. The atoms with lines are numbered, and the rest of the species and the slab's nearest atoms follow.", "cell_ang": [[11.97, 0.0, 0.0], [-4.981, 11.115, 0.0], [0.0, 0.0, 25.0]], "atoms": ["Hf1 0.00 0.00 0.00", "N2 -1.05 1.90 0.39", "C3 2.49 0.50 1.81", "N4 1.40 -0.39 1.44", "O5 -1.72 0.39 -1.72", "Zr6 -0.69 2.33 -1.95", "O7 1.05 1.34 -1.10", "O8 -1.10 -1.58 -0.05", "C 1.37 -1.56 2.30", "H 3.45 -0.02 1.77", "H 2.55 1.35 1.12", "H 2.37 0.89 2.83", "H 2.31 -2.13 2.22", "H 0.55 -2.22 2.01", "H 1.24 -1.29 3.35", "C -2.45 1.91 0.80", "C -0.32 2.91 1.17", "H -3.00 1.09 0.32", "H -2.94 2.86 0.55", "H -2.55 1.76 1.88", "H 0.72 2.96 0.85", "H -0.78 3.90 1.04", "H -0.34 2.67 2.24", "Zr -1.28 -1.89 -2.03", "Zr 2.07 0.48 -2.66", "O 0.33 1.45 -3.56", "O 0.71 3.90 -1.94", "H 2.52 -1.31 -0.10", "Zr -3.68 0.69 -2.51", "O -1.81 4.13 -1.54", "O -2.46 2.35 -3.26", "O 0.76 -1.10 -2.00", "O -3.29 -1.33 -2.94", "O -2.55 -3.44 -1.59", "O 2.98 -1.99 -0.62", "O 3.01 2.40 -3.04", "O 0.01 -3.62 -1.96", "O 3.90 0.40 -1.60", "O -4.73 4.95 -0.91", "H -4.23 5.57 -0.37", "O -4.77 2.49 -2.20", "Zr -0.54 5.64 -2.33", "Zr -3.60 4.14 -2.65", "O -5.56 0.10 -1.87", "O -1.68 0.40 -5.27", "O -1.20 -2.13 -4.22"]}, "run_times": ["the ground state of a slab in VASP, in PBEsol and then r²SCAN and then HSE06, with its answer to a field (143 atoms): 3,750 s on 16 vCPUs (AMD EPYC).", "a core hole of a slab in VASP, in PBEsol and then r²SCAN and then HSE06, 8 runs (143 atoms): 2,287 to 3,636 s each on 16 vCPUs (AMD EPYC, Intel Xeon)."]}